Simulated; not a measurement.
{"formula": "InS", "space_group": "R-3m", "property": "spin–orbit splittings at the band edges", "method": {"name": "r²SCAN with spin–orbit coupling", "program": "dft", "known_error": "In our tests on 11 semiconductors with no atom heavier than tellurium, r²SCAN's split-off energies were typically 5% under the measured ones (in Carrier and Wei, arXiv:cond-mat/0403409), while its gaps are usually too narrow, and its spin splittings have had only one test against measurement (Sakano et al., arXiv:1205.3005)."}, "notes": ["The bands, and so the gap, were made self-consistent with spin–orbit coupling, with no atom moved.", "The crystal has an inversion, which with time reversal keeps every level twofold, so no band's spins are split.", "Coordinates of k are in the reciprocal axes of the conventional cell.", "The remaining notes are on the crystal's structure and ground state.", "The gap in r²SCAN+rVV10 is typically 20 to 30% too narrow, by our tests."], "values": {"r²SCAN_gap_without_the_coupling_eV": 1.19, "r²SCAN_gap_with_the_coupling_eV": 1.19, "valence_top_at": "zone-boundary point k = (0, 0, 1.5)", "conduction_bottom_at": "zone-boundary point k = (0, 0, 1.5)", "valence_spin_splitting_meV": 0, "valence_spin_splitting_coefficient_α_eV_Å": 0, "conduction_spin_splitting_meV": 0, "conduction_spin_splitting_coefficient_α_eV_Å": 0}, "measured": ["Measured on InS (β, orthorhombic, Pnnm): band gap 2.07 eV (indirect)."], "structure": {"cell": {"a": 3.875, "c": 24.407}, "sites": [["In", "6c", 0, 0, 0.0572], ["S", "6c", 0, 0, 0.2284]], "relaxed_in": "r²SCAN+rVV10", "starting_structure": "a guess, made by putting other elements into another crystal's structure, and relaxing or resizing it with learned potentials"}, "ground_state": {"method": "r²SCAN+rVV10", "program": "dft", "energy_above_hull_meV_per_atom": 18, "magnetic_order": "none"}, "notes_on_the_results": {"notes": ["Without the coupling, neither edge is a threefold level that lies clear of the other bands, so no split-off energy is given.", "The remaining notes are on the crystal's structure and ground state.", "The crystal lies 18 meV per atom above another structure of this formula, a measured one (COD 1540925) in space group Pnnm."]}, "run_times": {"this_property": ["r²SCAN single point, 2 runs (4 atoms): 4 s (100 k-points) and 4 s (432 k-points) on 4 vCPUs (AMD EPYC).", "r²SCAN single point with band energies, 2 runs (4 atoms, 100 k-points): 4 s (bands at 3 k-points) and 6 s (bands at 82 k-points) on 4 vCPUs (AMD EPYC).", "r²SCAN+SOC single point with band energies (4 atoms, 100 k-points, with a search for the band edges over many further k-points): 6 s on 16 vCPUs (AMD EPYC).", "Together these used 2.8 vCPU-minutes."]}}